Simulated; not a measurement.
{"formula": "Mn5Si3O12", "space_group": "I4_1/a", "property": "the elastic constants, and the bulk, shear and Young's moduli", "method": {"name": "small strains, starting from the crystal as relaxed in PBE+U (U = 3.9 eV on Mn)", "program": "our DFT code", "run_in": "PBE+U", "as_run": ["Our DFT code strained the relaxed crystal, in PBE+U."], "in_general": "The cell is strained slightly along each independent direction, its atoms are relaxed, and the elastic constants are read from the stresses, in the ground state's own method and magnetic order. The moduli are Hill's means for a dense polycrystal at 0 K. They say how a perfect crystal gives at first, and nothing of when it yields or breaks. Our DFT code, VASP or ABINIT gives the forces and stresses, and our own scripts fit the constants to them. Outside our DFT code they also relax the atoms, and they correct VASP's stress for its cutoff."}, "notes": ["Our DFT code strained the relaxed crystal, in PBE+U."], "caution": "Some of these results are doubtful; see the notes after them.", "values": {"bulk_modulus_in_GPa": null, "shear_modulus_in_GPa": null, "Young's_modulus_in_GPa": null}, "structure": {"origin_choice": 2, "cell": {"a": 11.965, "c": 12.07}, "sites": [["Mn", "8c", 0, 0, 0], ["Mn", "8d", 0, 0, 0.5], ["Mn", "8e", 0, 0.25, 0.3719], ["Mn", "16f", 0.1262, 0.0016, 0.7516], ["Si", "4a", 0, 0.25, 0.125], ["Si", "4b", 0, 0.25, 0.625], ["Si", "16f", 0.1244, 0.4953, 0.7607], ["O", "16f", 0.0345, 0.0482, 0.3284], ["O", "16f", 0.0365, 0.4416, 0.8541], ["O", "16f", 0.0461, 0.1534, 0.0385], ["O", "16f", 0.0521, 0.3425, 0.5353], ["O", "16f", 0.1489, 0.0405, 0.5433], ["O", "16f", 0.168, 0.4675, 0.0624]], "relaxed_in": "PBE+U (U = 3.9 eV on Mn)", "starting_structure": "a measured one from the Crystallography Open Database"}, "notes_on_the_results": {"notes": ["Stiffness: a strain of about 1% moves atoms by up to 0.22 Å, too far for the stresses to be taken as linear in it, so there are no reliable elastic constants. The crystal is very soft along that motion, or unstable. Atoms of the site O3 move furthest, one of them roughly along [110], under the strain ε₃ = −1%, ε₅ = +1.5%, ε₆ = +1.5% (x along a and y in the plane of a and b).", "A linear fit to the stresses all the same gives, in GPa, C₁₁ = 202, C₁₂ = 111, C₁₃ = 110, C₃₃ = 150, C₄₄ = 25.4, C₆₆ = 42.6, C₁₆ = 9.9 (atoms relaxed under strains of about 1%, x along a and y in the plane of a and b). Hill's mean of those gives a bulk modulus of 133 GPa and a shear modulus of 32.1 GPa. These numbers may be far off, and don't count as results."]}, "run_times": {"this_calculation": ["Our DFT code, PBE+U relaxation in a fixed cell for the elastic constants, 5 runs (80 atoms, 3×3×3 k-mesh, spin-polarised): from 97 s (6 steps) to 8.3 min (20 steps) on 16 vCPUs (AMD EPYC), summing to 20 min."]}}